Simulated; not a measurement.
{"formula": "Ca4La2As3O2", "space_group": "I4/mmm", "property": "relaxed structure and formation energy", "method": {"name": "r²SCAN", "program": "dft", "known_error": "On compounds other than oxides and halides in our tests, it missed measured formation enthalpies by 0.06 eV per atom and volumes by 1.6% on average. Its competing phases and elements may have used any of our builds. Put on one zero, their energies agreed within 0.13 meV per atom in nine of ten, but about one magnetic run in fifty ended in another state."}, "notes": ["A learned potential took the relaxation's first steps, and DFT finished it. No distortion of lower symmetry was looked for, except any that an order of spins or orbitals brings, so the crystal may be unstable against one.", "The hull is built from a list of measured and predicted phases of these elements, in the same method. Most of those were relaxed by a learned potential and then loosely by DFT, which in a few left the potential's cell as it was.", "The states at the Fermi level are averaged over about 0.1 eV.", "A label such as As1 counts that element's sites, in the structure's order.", "Our list of phases has no other structure of this formula, so none was compared."], "values": {"formation_energy_eV_per_atom": -2.14, "energy_above_hull_meV_per_atom": 28, "cohesive_energy_eV_per_atom": 4.91, "band_gap_eV": 0.0, "states_at_fermi_level_per_eV_per_atom": 0.29, "unenhanced_sommerfeld_coefficient_mJ_per_K2_per_mol_of_atoms": 0.68, "density_g_per_cm3": 4.54, "volume_Å3_per_atom": 23.12, "magnetic_order": "none", "dimensions_of_bonding": 3, "is_polar": false, "nearest_neighbours_Å": {"Ca–O": 2.33, "La–O": 2.38, "Ca–As": 2.99, "La–As": 3.19}, "neighbours": {"Ca": "2 O at 2.33 Å (157° apart), 4 As (2 at 2.99 and 2 at 3.26 Å) and 4 Ca at 3.23 Å [CaO₂As₄ octahedron, angles 82 to 99°]", "La": "1 O at 2.38 Å and 5 As (1 at 3.19 and 4 at 3.27 Å) [LaOAs₅ octahedron, angles 81 to 99°]", "As1": "8 Ca at 2.99 Å", "As2": "5 La (1 at 3.19 and 4 at 3.27 Å) and 4 Ca at 3.26 Å", "O": "4 Ca at 2.33 Å and 1 La at 2.38 Å"}, "shortest_distances_of_other_pairs_Å": {"Ca–La": 3.64}, "lowest_mixture_of_other_formulas": [{"formula": "LaAs", "space_group": "Fm-3m", "share_of_atoms": 0.364, "formation_energy_eV_per_atom": -1.838, "structure_is_from": "the Materials Project"}, {"formula": "Ca4As2O", "space_group": "I4/mmm", "share_of_atoms": 0.318, "formation_energy_eV_per_atom": -1.953, "structure_is_from": "the Materials Project"}, {"formula": "CaO", "space_group": "Fm-3m", "share_of_atoms": 0.273, "formation_energy_eV_per_atom": -3.219, "structure_is_from": "the Materials Project"}, {"formula": "Ca", "share_of_atoms": 0.045}], "energy_above_that_mixture_meV_per_atom": 28}, "structure": {"cell": {"a": 4.562, "c": 24.432}, "sites": [["Ca", "8g", 0, 0.5, 0.0792], ["La", "4e", 0, 0, 0.3048], ["As", "2a", 0, 0, 0], ["As", "4e", 0, 0, 0.1743], ["O", "4e", 0, 0, 0.4021]], "relaxed_in": "r²SCAN", "before_relaxation": {"source": "a calculated one from the Alexandria database", "space_group": "I4/mmm", "cell": {"a": 4.587, "c": 24.515}, "sites": [["Ca", "8g", 0, 0.5, 0.0794], ["La", "4e", 0, 0, 0.3048], ["As", "2a", 0, 0, 0], ["As", "4e", 0, 0, 0.1748], ["O", "4e", 0, 0, 0.4016]]}}, "notes_on_the_results": {"notes": ["Through its 4 As and 2 O, Ca shares faces with 4 Ca and 2 La, edges with 3 Ca, and corners with 8 Ca (Ca–O/As–Ca 115 to 180°) and 6 La. Through its 5 As and 1 O, La shares faces with 4 Ca, edges with 8 La, and corners with 12 Ca and 4 La (La–As–La 162°).", "The formation energy is relative to fcc Ca, double hcp La, black As (not its usual form) and O₂ molecules.", "No lower state came from starting with parallel or opposed spins."]}, "run_times": {"relaxation_and_ground_state": ["The learned potential PET-MAD, first guess at the structure, which DFT may not use (11 atoms): 10 s on 4 vCPUs (AMD EPYC).", "r²SCAN single point, 7 runs (11 atoms): from 11 s (49 k-points, spin-polarised) to 50 s (128 k-points, spin-polarised, light settings) on 4 vCPUs (AMD EPYC), summing to 2.3 min.", "r²SCAN single point, 3 runs (22 atoms, spin-polarised, light settings): from 11 s (64 k-points) to 25 s (100 k-points) on 16 vCPUs (AMD EPYC), summing to 50 s.", "r²SCAN relaxation, 2 runs (11 atoms): 10 s (144 k-points, 6 steps) and 13 s (400 k-points, 4 steps) on 16 vCPUs (AMD EPYC).", "r²SCAN single point with band energies (11 atoms, 243 k-points, bands at 87 k-points): 12 s on 16 vCPUs (AMD EPYC).", "Together these used 33 vCPU-minutes."]}}